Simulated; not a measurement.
{"formula": "MnScInSe3", "space_group": "Cmcm", "property": "magnetic ordering temperature, exchange couplings and magnons", "method": {"name": "r²SCAN linear response, with a classical Monte Carlo", "program": "The DFT code and UppASD 6.0.2", "known_error": "On insulators it came within a fifth of the measured ordering temperature for 10 of 16 in our first test, but within a quarter for only 3 of 11 in a second, where it gave 0.5 to 5 times the measured one."}, "notes": ["The spins are turned slightly, with all the electrons free to relax, and the energy is mapped on E = −Σ J e·e over pairs of unit vectors, so a positive J favours parallel spins.", "The response is on a k-mesh of 40 points, with 252 empty bands and a smearing of 0.05 eV.", "The Curie–Weiss temperature is much rougher than an ordering temperature, and can have the wrong sign where couplings compete.", "A coupling's neighbours are the number of such pairs that an atom of its first site has, on average.", "With the same couplings, quantum spins S would have mean-field and Curie–Weiss temperatures (S + 1)/S times as large as these classical ones.", "For Cr, Mn, Fe and Ni, r²SCAN's couplings are about 1.1 to 1.7 times too strong (judging by Alaei et al., arXiv:2504.15764). Classical spins order too low, which partly hides that in the temperature.", "The remaining notes are on the crystal's structure and ground state.", "Without a U, the gap in r²SCAN+rVV10 of a compound with moments on an open d shell can be several times too narrow.", "r²SCAN+rVV10 can choose the wrong magnetic order, or give one to a crystal that really has none."], "caution": "Some of these results are doubtful; see the notes after them.", "structure": {"cell": {"a": 3.919, "b": 13.971, "c": 10.567}, "sites": [["Mn", "4c", 0, 0.4426, 0.25], ["Sc", "4a", 0, 0, 0], ["In", "4c", 0, 0.738, 0.25], ["Se", "4c", 0, 0.057, 0.25], ["Se", "8f", 0, 0.3678, 0.0399]], "relaxed_in": "r²SCAN+rVV10", "starting_structure": "a calculated one from the Alexandria database"}, "values": {"neel_temperature_K": 136, "mean_field_temperature_K": 296, "curie_weiss_temperature_K": -421, "model_keeps_the_order": true, "magnon_bandwidth_meV": 36, "fastest_magnon_speed_km_per_s": 22, "mean_spins_with_what_they_induce_μB": {"Mn": 4.85}, "chief_couplings": [{"pair": "Mn–Mn", "distance_Å": 3.92, "neighbours": 2, "spins": "opposed", "J_meV": -22.7}, {"pair": "Mn–Mn", "distance_Å": 5.52, "neighbours": 2, "spins": "parallel", "J_meV": -2.8}, {"pair": "Mn–Mn", "distance_Å": 6.77, "neighbours": 4, "spins": "opposed", "J_meV": -9.1}, {"pair": "Mn–Mn", "distance_Å": 7.26, "neighbours": 4, "spins": "half opposed", "J_meV": -1.6}, {"pair": "Mn–Mn", "distance_Å": 7.79, "neighbours": 4, "spins": "half opposed", "J_meV": -2.4}, {"pair": "Mn–Mn", "distance_Å": 9.13, "neighbours": 4, "spins": "half opposed", "J_meV": -1.9}]}, "ground_state": {"method": "r²SCAN+rVV10", "program": "dft", "energy_above_hull_meV_per_atom": 64, "magnetic_order": "antiferromagnetic"}, "notes_on_the_results": {"notes": ["In this calculation it is an insulator.", "All of one atom's couplings add up to: Mn +76.3 meV. In such a sum each counts as positive where it favours this order. The model fades them out between 7 and 14 Å, and each sum is of the faded ones, though the chief couplings are given whole. In the model, parallel spins lie 93 meV per spin above this order, with the structure held.", "This order isn't quite stable in the model, but cooling it in UppASD finds nothing that is lower by a thousandth of its energy.", "In one direction its order has next to no stiffness, since its layers or chains are hardly coupled or since couplings cancel, and a lone layer or chain of such spins never quite orders. So the Monte Carlo's figure is only an estimate: the temperature at which the order spreads across the finite sample that was simulated, or across one of its layers. Whether and where the real crystal orders would depend on its anisotropy and on quantum fluctuations, which are left out.", "The magnons are from linear spin-wave theory without anisotropy. The long waves' speed in the slowest direction couldn't be settled."]}, "run_times": {"this_property": ["r²SCAN single point (24 atoms, 36 k-points, spin-polarised, light settings): 14 s on 16 vCPUs (AMD EPYC).", "r²SCAN single point with exchange couplings (24 atoms, 40 k-points, spin-polarised): 8.1 min on 16 vCPUs (AMD EPYC).", "UppASD, classical Heisenberg Monte Carlo temperature scan with the model's ground state and spin waves (4 spins and 164 couplings per cell, supercells of some thousands of spins): 28 s on 16 vCPUs (Intel Xeon).", "Together these used 2.3 vCPU-hours."]}}